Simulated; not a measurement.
{"formula": "Ti3PdN", "space_group": "Cmcm", "property": "Bader charges", "method": {"name": "r²SCAN, with Bader's analysis of the density", "program": "our DFT code", "known_error": "In our tests on over 100 crystals, our DFT code's and VASP's mean charges of an element differed by 0.01 e in the median, and by about 0.3 e at most, in perchlorates, where our DFT code's match a calculation with all the electrons."}, "notes": ["Sites are numbered by element in the order of the structure's list, and are given only where an element's atoms differ by 0.05 e or more.", "A Bader charge is not an oxidation state: in a salt it's usually smaller, and in an alloy it also counts how the atoms share the space.", "Our own script averages the atoms' charges, and gives any maximum of the density on a bond between two like atoms of a non-metal or metalloid to those atoms.", "Electrons between the atoms, as in an electride, count as an atom's unless the density has a maximum there."], "structure": {"cell": {"a": 3.041, "b": 10.876, "c": 8.265}, "sites": [["Ti", "4c", 0, 0.0454, 0.25], ["Ti", "8f", 0, 0.3767, 0.0514], ["Pd", "4c", 0, 0.7476, 0.25], ["N", "4a", 0, 0, 0]], "relaxed_in": "r²SCAN", "starting_structure": "a calculated one from the Alexandria database"}, "values": {"mean_charges_e": {"Ti": 1.31, "Pd": -1.98, "N": -1.95}, "charges_of_unlike_sites_e": {"Ti1": 1.14, "Ti2": 1.4}, "mean_basin_volumes_Å3": {"Ti": 10.8, "Pd": 24.3, "N": 11.6}}, "ground_state": {"method": "r²SCAN", "program": "our DFT code", "energy_above_hull_meV_per_atom": 17, "magnetic_order": "none"}, "notes_on_the_results": {"notes": ["The remaining notes are on the crystal's structure and ground state.", "The crystal lies 17 meV per atom above another structure of this formula, one from Alexandria in space group Imma."]}, "run_times": {"this_property": ["Our DFT code, r²SCAN single point with Bader charges (10 atoms, 648 k-points): 56 s on 4 vCPUs (Intel Xeon)."]}}